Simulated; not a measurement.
{"formula": "MgV2O4", "space_group": "P1", "property": "effective masses", "method": {"name": "r²SCAN+U without spin–orbit coupling or phonons, as the bare bands' conductivity masses, averaged over each edge's carriers at 300 K", "program": "The DFT code and BoltzTraP2 26.3.1"}, "notes": ["A carrier's mass is the harmonic mean over directions.", "The distance to the next band is the least at one k-point, among the states within 0.1 eV of the edge.", "A density-of-states mass is that of one band with both spins which would hold as many carriers.", "The moments are held in their order, which a real crystal may have lost at 300 K. Another order, even of nearly the same energy, can halve or double a heavy mass.", "Values are capped at 50 mₑ. A heavier mass is only rough, and the interpolation's noise can make it far too light.", "These masses can depend strongly on the U, and with the same U two codes differed by a quarter in one of our tests. Real carriers in such a crystal may hop as small polarons, which are left out.", "Coordinates of k are in the reciprocal axes of the conventional cell.", "The remaining notes are on the crystal's structure and ground state.", "In our tests on oxides, the gap in r²SCAN with a U missed measured ones by 0.5 eV on average, and was about as often too wide as too narrow.", "r²SCAN+U can choose the wrong magnetic order, or give one to a crystal that really has none.", "With a U, an order of the d orbitals can distort a crystal far more than it really does."], "caution": "Some of these results are doubtful; see the notes after them.", "structure": {"cell": {"a": 5.937, "b": 5.945, "c": 19.711, "alpha": 89.86, "beta": 81.68, "gamma": 60.37}, "sites": [["Mg", "1a", 0, 0, 0], ["Mg", "1a", 0.0033, 0.4964, 0.499], ["Mg", "1a", 0.0691, 0.213, 0.655], ["Mg", "1a", 0.2512, 0.1223, 0.3746], ["Mg", "1a", 0.5, 0.7487, 0.2492], ["Mg", "1a", 0.5031, 0.2476, 0.7499], ["Mg", "1a", 0.5666, 0.9632, 0.9061], ["Mg", "1a", 0.7505, 0.3744, 0.124], ["V", "1a", 0.0037, 0.5004, 0.9994], ["V", "1a", 0.0639, 0.7126, 0.1574], ["V", "1a", 0.25, 0.6284, 0.8766], ["V", "1a", 0.436, 0.0356, 0.0916], ["V", "1a", 0.4378, 0.537, 0.5945], ["V", "1a", 0.4981, 0.0023, 0.4995], ["V", "1a", 0.4984, 0.2494, 0.2492], ["V", "1a", 0.4979, 0.4997, 0.9993], ["V", "1a", 0.5048, 0.7543, 0.7499], ["V", "1a", 0.5651, 0.4639, 0.4062], ["V", "1a", 0.7519, 0.8762, 0.627], ["V", "1a", 0.9345, 0.786, 0.3422], ["V", "1a", 0.9366, 0.2881, 0.8438], ["V", "1a", 0.9978, 0.7527, 0.7495], ["V", "1a", 0.9994, 0.0017, 0.4999], ["V", "1a", 0.9996, 0.2483, 0.2495], ["O", "1a", 0.1048, 0.7048, 0.5614], ["O", "1a", 0.1074, 0.2032, 0.0592], ["O", "1a", 0.1253, 0.6804, 0.0588], ["O", "1a", 0.1277, 0.9516, 0.3085], ["O", "1a", 0.1293, 0.4234, 0.31], ["O", "1a", 0.129, 0.9277, 0.8103], ["O", "1a", 0.1329, 0.4563, 0.8107], ["O", "1a", 0.136, 0.1755, 0.5539], ["O", "1a", 0.3658, 0.791, 0.9393], ["O", "1a", 0.368, 0.3335, 0.9396], ["O", "1a", 0.3681, 0.8227, 0.4393], ["O", "1a", 0.3715, 0.0671, 0.1914], ["O", "1a", 0.3721, 0.296, 0.4404], ["O", "1a", 0.3766, 0.5686, 0.6926], ["O", "1a", 0.3916, 0.543, 0.1901], ["O", "1a", 0.4062, 0.0396, 0.6883], ["O", "1a", 0.6031, 0.4557, 0.8116], ["O", "1a", 0.6072, 0.9533, 0.3092], ["O", "1a", 0.6273, 0.4298, 0.3076], ["O", "1a", 0.629, 0.6744, 0.0589], ["O", "1a", 0.6291, 0.929, 0.8053], ["O", "1a", 0.6295, 0.2013, 0.0581], ["O", "1a", 0.6321, 0.1758, 0.5618], ["O", "1a", 0.6338, 0.706, 0.561], ["O", "1a", 0.8679, 0.0759, 0.1897], ["O", "1a", 0.8675, 0.8192, 0.4425], ["O", "1a", 0.8693, 0.0406, 0.6889], ["O", "1a", 0.87, 0.5453, 0.1909], ["O", "1a", 0.8717, 0.5808, 0.6899], ["O", "1a", 0.8747, 0.3197, 0.9417], ["O", "1a", 0.8912, 0.2933, 0.4399], ["O", "1a", 0.9066, 0.7893, 0.9385]], "relaxed_in": "r²SCAN+U (U = 1 eV on V)", "starting_structure": "a calculated one from the Alexandria database"}, "values": {"electron_mass_mₑ": 18, "electron_masses_by_direction_mₑ": {"at 4° from b": 7.3, "at 10° from the normal to the bc plane": 33, "normal to the ab plane": "over 50"}, "electron_density_of_states_mass_mₑ": 7.8, "effective_density_of_conduction_states_at_300_K_per_cm3": 5.5e+20, "conduction_bottom_at": "Γ", "distance_to_the_next_conduction_band_of_its_spin_eV": 0.03, "distance_to_the_conduction_bottom_of_the_other_spin_eV": 0.02, "hole_mass_mₑ": 17, "hole_masses_by_direction_mₑ": {"at 8° from a": 9.1, "at 9° from the normal to the ac plane": 16, "normal to the ab plane": "over 50"}, "hole_density_of_states_mass_mₑ": 8.7, "effective_density_of_valence_states_at_300_K_per_cm3": 6.5e+20, "valence_top_at": "zone-boundary point k = (0.5, 0, 0)", "distance_to_the_next_valence_band_of_its_spin_eV": 0.01, "distance_to_the_valence_top_of_the_other_spin_eV": 0.1}, "ground_state": {"method": "r²SCAN+U", "program": "dft", "energy_above_hull_meV_per_atom": 52, "magnetic_order": "ferrimagnetic", "kind_of_order_is_decided_in_this_method": false}, "notes_on_the_results": {"notes": ["Electrons, whose edge lies at Γ: 7.28 mₑ at 4° from b, 32.8 at 10° from the normal to the bc plane and 6100 normal to the ab plane, with a harmonic mean of 17.9. Their density-of-states mass, that of one band with both spins which would hold as many carriers as all their valleys do, is 7.82 mₑ. At the edge's own wavevector, the next band of its spin lies 0.10 eV higher. Among the states within 0.1 eV of the edge, that vertical distance falls to about 0.03 eV. The other spin's edge lies about 0.02 eV higher.", "Holes, whose edge lies at the zone-boundary point k = (0.5, 0, 0): 9.06 mₑ at 8° from a, 15.6 at 9° from the normal to the ac plane and 1700 normal to the ab plane, with a harmonic mean of 17.1. Their density-of-states mass, that of one band with both spins which would hold as many carriers as all their valleys do, is 8.74 mₑ. At the edge's own wavevector, the next band of its spin lies 0.03 eV lower. Among the states within 0.1 eV of the edge, that vertical distance falls to about 0.01 eV. The other spin's edge lies about 0.10 eV lower.", "The gap of these bands, 1.16 eV, is well under HSE06's, 2.56, but HSE06 can overstate the gaps of such compounds, so either may be the nearer.", "The remaining notes are on the crystal's structure and ground state.", "The crystal's relaxation began in space group Cm with 56 atoms in the primitive cell, and didn't keep that symmetry.", "The crystal lies 52 meV per atom above another structure of this formula, one from the Materials Project in space group I4_1/a.", "The magnetic order is undecided, since the lowest states are too close to rank with confidence."], "on_the_method": {"known_error": "We have no test on magnets or on bands as narrow as its electrons' and holes', whose masses depend strongly on the functional and the U, and whose real carriers often hop as small polarons."}}, "run_times": {"this_property": ["r²SCAN+U single point with band energies, 6 runs (56 atoms, 96 k-points, spin-polarised): from 6.2 min (bands at 58 k-points) to 16 min (bands at 264 k-points) on 16 vCPUs (Intel Xeon), summing to 68 min.", "BoltzTraP2, band interpolation and Boltzmann transport (56 atoms, 29 bands, 282 irreducible k-points): 11 s on 4 vCPUs (Intel Xeon).", "Together these used 18 vCPU-hours."]}}